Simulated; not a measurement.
{"formula": "Ba4Si23", "space_group": "Pm-3n", "property": "surface energy and work function", "of": {"face": "(1 1 0)", "terminations": ["2 Si, with 2 Si at 0.47 Å and Si at 0.89 Å beneath it as cut", "BaSi, with Si at 0.47 Å beneath it as cut"]}, "method": {"name": "r²SCAN on a slab", "program": "dft", "known_error": "In our r²SCAN tests, work functions were 0.2 eV too low on average and up to 0.7 (37 faces of 16 crystals), and five elements' mean surface energies within 21% of measurement; compounds' are untested."}, "notes": ["The surface stress is rough: in our test on one face of a metal, it went from 0.8 to 1.9 N/m with the mesh and the thickness.", "The cut breaks 34.3 Ba–Si (3.32 to 3.97 Å) and 7.9 Si–Si (2.39 to 2.51 Å) bonds per nm², for the two new faces together.", "The slab's two sides differ, so its energy and stress are their means, and any pair of numbers is in the order of the terminations.", "The slab is bare and stoichiometric. A learned potential (PET-OMat) chose its cut and starting positions, from which r²SCAN relaxed it, with its middle held. A reconstruction may have been missed, and no other thickness was tried.", "The remaining notes are on the crystal's structure and ground state.", "The measured crystal that matches it was made under high pressure, and may be only metastable at normal pressure."], "caution": "Some of these results are doubtful; see the notes after them.", "values": {"mean_surface_energy_J_per_m2": 0.53, "work_function_eV": [4.06, 2.96], "mean_tensile_surface_stress_averaged_over_directions_N_per_m": 1.3, "outer_atoms_move_out_from_slab_middle_A": [{"Si": -0.24}, {"Ba": -0.2, "Si": -0.09}]}, "structure": {"cell": {"a": 10.354}, "sites": [["Ba", "2a", 0, 0, 0], ["Ba", "6c", 0.25, 0, 0.5], ["Si", "6d", 0.25, 0.5, 0], ["Si", "16i", 0.1854, 0.1854, 0.1854], ["Si", "24k", 0, 0.1211, 0.3065]], "relaxed_in": "r²SCAN", "starting_structure": "a measured one from the Crystallography Open Database", "slab": {"atoms": 108, "thickness_A": 14.6, "surface_cell": {"a": 10.35, "b": 14.64, "gamma": 90.0}}}, "ground_state": {"method": "r²SCAN", "program": "dft", "energy_above_hull_meV_per_atom": 71, "magnetic_order": "none"}, "notes_on_the_results": {"notes": ["Relaxing moves Ba atoms by up to 1.2 Å, so the values are of a face that has rearranged, and may no longer end as it was cut.", "Another cut of this face gives 0.51 J/m², as the mean of its two sides.", "Another cut of this face gives 0.54 J/m²."]}, "run_times": {"this_property": ["The learned potential PET-OMat, first guess at the structure, which DFT may not use (54 atoms): 10 s on 4 vCPUs (AMD EPYC).", "The learned potential PET-OMat, screening and relaxations of candidate slabs, 4 runs: from 2.1 min (at most 112 atoms, 1 face) to 4.6 min (at most 200 atoms, 3 faces) on 16 vCPUs (AMD EPYC), summing to 11 min.", "r²SCAN relaxation in a fixed cell, 6 runs (cell with vacuum): from 61 s (54 atoms, 16 k-points, 7 steps) to 9.3 min (162 atoms, 9 k-points, 10 steps) on 16 vCPUs (AMD EPYC), summing to 22 min.", "r²SCAN single point, 9 runs: from 41 s (54 atoms, 252 k-points) to 7.2 min (162 atoms, 16 k-points, cell with vacuum) on 16 vCPUs, summing to 22 min.", "Together these used 15 vCPU-hours.", "These runs were for 6 cuts of its faces together."]}}